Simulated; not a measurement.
{"formula": "C8H20I4N2Pb", "space_group": "P2_1/c", "property": "relaxed structure and formation energy", "method": {"name": "r²SCAN+rVV10", "program": "dft", "known_error": "On molecular and organic crystals with hydrogen in our tests, none with a Hubbard U, it put 14 formation energies 0.1 eV per atom below their measured enthalpies, and made volumes 5% too small, on average. Its competing phases and elements may have used any of our builds. Put on one zero, their energies agreed within 0.13 meV per atom in nine of ten, but about one magnetic run in fifty ended in another state."}, "notes": ["The values with spin–orbit coupling rest on a further run, with no atom moved. All the others leave it out.", "The hull is built from a list of measured and predicted phases of these elements, in the same method. Most of those were relaxed by a learned potential and then loosely by DFT, which in a few left the potential's cell as it was.", "Without spin–orbit coupling, which lowers free atoms of Tl, Pb, Bi and Po, the cohesive energy is too high.", "The formation energy leaves out zero-point energy, which matters with so much hydrogen, and in our tests those of compounds rich in N–H bonds lay 0.06 to 0.19 eV per atom below their measured enthalpies.", "An organic compound can lie far above the hull and still keep, since its bonds change only over high barriers.", "The groups are judged by their atoms' distances, and leave out bonds to metals.", "A label such as H1 counts that element's sites, in the structure's order.", "The formation energy is relative to N₂ molecules, H₂ molecules, fcc Pb, graphite and solid I₂.", "Our list of phases has no other structure of this formula, so none was compared.", "Without spin–orbit coupling, the gap in r²SCAN+rVV10 of a halide of Tl or Pb is typically about 10% too narrow.", "With spin–orbit coupling a gap in r²SCAN+rVV10 is usually too narrow, so it needn't be nearer the real one than the gap without."], "caution": "Some of these results are doubtful; see the notes after them.", "values": {"formation_energy_eV_per_atom": -0.3, "energy_above_hull_meV_per_atom": 44, "cohesive_energy_eV_per_atom": 3.93, "band_gap_eV": 2.43, "gap_is_direct": true, "least_direct_gap_eV": 2.43, "density_g_per_cm3": 3.12, "volume_Å3_per_atom": 13.05, "magnetic_order": "none", "formation_energy_with_spin_orbit_eV_per_atom": -0.291, "band_gap_with_spin_orbit_eV": 1.52, "least_direct_gap_with_spin_orbit_eV": 1.52, "covalent_groups_of_non_metals_per_formula_unit": {"C8H20N2": 1}, "dimensions_of_bonding": 2, "is_polar": false, "nearest_neighbours_Å": {"N–H": 1.03, "H–C": 1.09, "H–I": 2.56, "Pb–I": 3.18}, "neighbours": {"N": "3 H (2 at 1.03 and 1 at 1.04 Å) and 1 C at 1.50 Å", "H1": "1 N at 1.03 Å, facing 1 I at 2.76 Å (N–H···I 135°)", "H2 and H4": "1 N at 1.03 to 1.04 Å, facing 1 I at 2.56 to 2.60 Å (N–H···I 162 to 167°)", "H3, H5, H6, H7, H8, H9 and H10": "1 C at 1.09 to 1.10 Å", "Pb": "6 I (4 at 3.18 and 2 at 3.24 Å) [PbI₆ octahedron, angles 85 to 95°]", "C1": "2 H at 1.09 Å (108° apart), 1 N at 1.50 Å and 1 C at 1.52 Å (N–C–C 111°)", "C2": "1 H at 1.10 Å and 3 C (1 at 1.52 and 2 at 1.53 Å)", "C3 and C4": "2 H at 1.09 to 1.10 Å (107° apart) and 2 C at 1.52 to 1.53 Å (C–C–C 111°)", "I1": "1 H at 2.76 Å (bonded to another atom) and 2 Pb at 3.18 Å (Pb–I–Pb 151°)", "I2": "2 H at 2.56 and 2.60 Å (bonded to other atoms) and 1 Pb at 3.24 Å"}, "lowest_mixture_of_other_formulas": [{"formula": "CH4", "space_group": "I-43m", "share_of_atoms": 0.429, "formation_energy_eV_per_atom": -0.258, "structure_is_from": "the Materials Project"}, {"formula": "NH4I", "space_group": "P4/nmm", "share_of_atoms": 0.343, "formation_energy_eV_per_atom": -0.499, "structure_is_from": "the Materials Project"}, {"formula": "C", "share_of_atoms": 0.143}, {"formula": "PbI2", "space_group": "P6_3mc", "share_of_atoms": 0.086, "formation_energy_eV_per_atom": -0.732, "structure_is_from": "the Materials Project"}], "energy_above_that_mixture_meV_per_atom": 44}, "structure": {"cell": {"a": 12.09, "b": 8.662, "c": 8.779, "beta": 96.49}, "sites": [["N", "4e", 0.2113, 0.0814, 0.624], ["H", "4e", 0.1275, 0.0608, 0.6184], ["H", "4e", 0.2226, 0.1898, 0.5787], ["H", "4e", 0.2101, 0.5726, 0.9396], ["H", "4e", 0.2409, 0.0834, 0.7394], ["H", "4e", 0.2751, 0.6429, 0.1169], ["H", "4e", 0.3623, 0.1057, 0.4138], ["H", "4e", 0.3768, 0.662, 0.8198], ["H", "4e", 0.4194, 0.1696, 0.6879], ["H", "4e", 0.4467, 0.7186, 0.998], ["H", "4e", 0.4703, 0.5195, 0.2209], ["Pb", "2a", 0, 0, 0], ["C", "4e", 0.2667, 0.5425, 0.0411], ["C", "4e", 0.3781, 0.0111, 0.4972], ["C", "4e", 0.4329, 0.6212, 0.9181], ["C", "4e", 0.4563, 0.0713, 0.6335], ["I", "4e", -0.0032, 0.6854, 0.187], ["I", "4e", 0.2687, 0.0229, 0.0268]], "relaxed_in": "r²SCAN+rVV10", "before_relaxation": {"source": "a measured one from the Crystallography Open Database", "space_group": "P2_1/c", "cell": {"a": 12.279, "b": 8.741, "c": 8.783, "beta": 95.92}, "sites": [["N", "4e", 0.2111, 0.0797, 0.6159], ["H", "4e", 0.145, 0.0448, 0.639], ["H", "4e", 0.2012, 0.1637, 0.5549], ["H", "4e", 0.2216, 0.5719, 0.9383], ["H", "4e", 0.2531, 0.105, 0.7038], ["H", "4e", 0.2773, 0.6355, 0.0989], ["H", "4e", 0.3672, 0.0991, 0.4196], ["H", "4e", 0.389, 0.6529, 0.8215], ["H", "4e", 0.4187, 0.155, 0.6817], ["H", "4e", 0.4475, 0.7077, 0.9838], ["H", "4e", 0.4654, 0.5151, 0.2094], ["Pb", "2a", 0, 0, 0], ["C", "4e", 0.2676, 0.5434, 0.0333], ["C", "4e", 0.3794, 0.0123, 0.4935], ["C", "4e", 0.4366, 0.6194, 0.9133], ["C", "4e", 0.4542, 0.0685, 0.6333], ["I", "4e", 0.0003, 0.6898, 0.1909], ["I", "4e", 0.2632, 0.0254, 0.023]]}}, "measured": ["Measured at 173 K: a = 12.279 Å, b = 8.741 Å, c = 8.783 Å and β = 95.92° (Rayner and Billing, Acta Crystallographica E, 2010; COD 2226324). The relaxed volume is 2.6% smaller. In the measured cell, the relaxed fractional coordinates put every atom but H within 0.08 Å of its measured place, and every H within 0.41 Å. A measured place of H is often rough, above all where it was found with X-rays, which hardly see H and put it too near the atom that it is bonded to."], "notes_on_the_results": {"notes": ["DFT reaches this structure both by itself and after a learned potential has taken the relaxation's first steps. No distortion of lower symmetry was looked for, except any that an order of spins or orbitals brings, so the crystal may be unstable against one.", "Through its 6 I, Pb shares corners with 4 Pb (Pb–I–Pb 151°). That count leaves out N and C.", "The strongest bonds, judged by their lengths, form layers and separate C₈H₂₀N₂ groups, and the shortest contact between those is H–I at 2.56 Å. Between atoms other than H it is N–I at 3.56 Å.", "No moments survive from a start with parallel spins.", "The band gap is direct, at the zone-boundary point k = (0.5, 0, 0). The conduction bands are as low at Γ, to within 0.01 eV. Here k is in the reciprocal axes of the conventional cell.", "Its band edges weren't searched for again with spin–orbit coupling, so its gap with that may be too wide."]}, "run_times": {"relaxation_and_ground_state": ["The learned potential PET-MAD, first guess at the structure, which DFT may not use (70 atoms): 37 s on 4 vCPUs (AMD EPYC).", "r²SCAN+rVV10 single point, 3 runs (70 atoms): from 10 s (8 k-points) to 19 s (12 k-points, spin-polarised) on 16 vCPUs (AMD EPYC), summing to 45 s.", "r²SCAN+rVV10 relaxation, 3 runs (70 atoms): from 22 s (48 k-points, 2 steps) to 44 s (12 k-points, 9 steps) on 16 vCPUs (AMD EPYC), summing to 89 s.", "r²SCAN+rVV10 single point with band energies, 2 runs (70 atoms, 12 k-points): 16 s (bands at 10 k-points) and 39 s (bands at 49 k-points) on 16 vCPUs (AMD EPYC).", "r²SCAN+rVV10+SOC single point with band energies (70 atoms, 8 k-points, bands at 12 k-points): 43 s on 16 vCPUs (AMD EPYC).", "Together these used 64 vCPU-minutes."]}}